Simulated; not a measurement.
{"formula": "Na2Sm2PaS6", "space_group": "C2/m", "property": "refractive index and optical absorption", "method": {"name": "r²SCAN+rVV10 by independent particles, moved to HSE06's gap, without excitons, local fields, phonons or spin–orbit coupling", "program": "our DFT code", "known_error": "We have no test on magnets or with 4f electrons held in the core, and in our tests on 54 other crystals with direct gaps over 1.2 eV, it missed the refractive index measured below the gap by 3% on average."}, "notes": ["Spin–orbit coupling, which is left out, splits a partly filled f shell, and may change the gap and this spectrum markedly.", "The onsets share the error of HSE06's gap. We have no test on such magnets, and in our tests on four magnetic dioxides of actinides HSE06 missed the measured gap by 0.3 eV on average.", "Coordinates of k are in the reciprocal axes of the conventional cell.", "The remaining notes are on the crystal's structure and ground state.", "Few compounds of Pa have been made, so a missing competing phase is likelier than usual.", "Sm is calculated as trivalent, with its 4f electrons held in the core, so their moment and levels are left out. Its PAW file is pslibrary's, regenerated with an added f projector that was set by agreement with VASP.", "Sm's empty 4f level may really lie below the conduction band, and narrow the gap.", "A partly filled 5f shell has several states in r²SCAN, and a calculation can end in one that is up to 0.1 eV per atom above the lowest, with another gap and another ranking of the magnetic orders.", "r²SCAN puts the filled 5f levels of protactinium too high and the empty ones too low, so the real gap may be much wider than r²SCAN's.", "The ground state's values with spin–orbit coupling are our DFT code's without it, plus the changes that VASP finds in r²SCAN, since our DFT code can't add it with our PAW files that hold 4f electrons in the core.", "r²SCAN+rVV10 can choose the wrong magnetic order, or give one to a crystal that really has none."], "caution": "Some of these results are doubtful; see the notes after them.", "values": {"refractive_index_at_long_wavelengths": 2.24, "electronic_permittivity": 5.02, "refractive_index_at_589_nm": 2.42, "refractive_index_at_589_nm_by_polarisation": {"perpendicular to the ab plane": 2.13, "along a": 2.55, "along b": 2.58}, "birefringence_at_long_wavelengths": 0.221, "birefringence_at_589_nm": 0.457, "abbe_number": null, "onset_of_direct_absorption_at_1_per_μm_eV": 1.83, "onset_above_band_gap_eV": 0.06, "onset_of_direct_absorption_at_10_per_μm_eV": 2.11, "direct_absorption_at_589_nm_per_μm": 10, "efficiency_of_an_ideal_solar_cell_0.5_μm_thick_by_direct_absorption_percent": 23.7}, "structure": {"cell": {"a": 7.044, "b": 12.135, "c": 6.942, "beta": 109.72}, "sites": [["Na", "4g", 0, 0.1693, 0], ["Sm", "4h", 0, 0.335, 0.5], ["Pa", "2c", 0, 0, 0.5], ["S", "4i", 0.2452, 0, 0.2702], ["S", "8j", 0.2373, 0.1653, 0.7291]], "relaxed_in": "r²SCAN+rVV10", "starting_structure": "a calculated one from the Alexandria database"}, "ground_state": {"method": "r²SCAN+rVV10", "program": "our DFT code", "energy_above_hull_meV_per_atom": 43, "magnetic_order_without_4f_moments": "ferromagnetic", "kind_of_order_is_decided_in_this_method": false}, "notes_on_the_results": {"notes": ["Every transition is moved up by 1.25 eV, which makes the least direct gap 1.77 eV, as in HSE06. That is also its band gap.", "The transition across r²SCAN+rVV10's least direct gap, at the zone-boundary point k = (0, 1, 0), is weak: its Kane energy 2|p|²/m is 0.05 eV, as a mean over polarisations. The first transition at that point whose mean Kane energy is 1 eV or more lies 2.79 eV higher.", "Some polarisation reaches 1 per μm at 1.79 eV, and at 1.99 eV all of them do, a spread of 0.20 eV. The first polarisation lies at 13° from a and the last nearly perpendicular to the ab plane, 73° apart.", "Up to 9 eV, the mean ε₂, smoothed by 0.1 eV, has peaks of 1.6 at 2.1 eV, 6.9 at 5.0 eV and 8.0 at 8.0 eV.", "Light of 589 nm lies above the direct gap, so the index there is the real part of a complex one, which we haven't tested and which can change fast with the wavelength. The mean index doesn't rise from 656 nm to 486, where it is 2.50 and 2.24, so it has no Abbe number.", "Sunlight (AM1.5G) offers 20.5 mA/cm² above the band gap of 1.77 eV, of which a film 500 nm thick on a mirror, with no reflection at its front, absorbs 17.5. With only the radiative loss of a perfect absorber with that gap, a film's efficiency would be 23.7%. That is as uncertain as the absorption near the edge.", "The shift exceeds the gap that it corrects, so the strength of the absorption near the edge is uncertain. Where that absorption is strong, the index is uncertain too, even at long wavelengths. In a magnet one shift for all transitions is crude, and those within an ion's own shell, which colour many such crystals, are missing. With Pa, spin–orbit coupling could lower the edge by anything from almost nothing to about 1.2 eV, and no value from this spectrum is corrected for that. If p, d or f levels of Pa form a band edge, spin–orbit coupling mixes them, which can brighten a weak or forbidden transition, though not one that parity forbids, and can shrink the spread between polarisations. The 4f electrons of Sm are held in the core, so every transition from or to them is missing, and the real crystal can absorb light below these onsets. r²SCAN+rVV10 misplaces the f levels of Pa, so the transitions from or to them are unreliable.", "The remaining notes are on the crystal's structure and ground state.", "The ground state's moments on protactinium are the spins alone, without the orbital moments that spin–orbit coupling brings. The real moments on protactinium, and their order, may be quite different, or they may vanish.", "The magnetic order is undecided, since the lowest states are too close to rank with confidence.", "The ground state's band edges weren't searched for again with spin–orbit coupling, so its gap with that may be too wide."]}, "run_times": {"this_property": ["Our DFT code, HSE06 single point with band energies, 2 runs (11 atoms, 3×3×3 k-mesh, bands at 5 k-points, spin-polarised): 94 s to 1.8 min each on 16 vCPUs (AMD EPYC).", "Our DFT code, PBEsol+U single point, 2 runs (11 atoms, 12 k-points, spin-polarised): 5 to 6 s each on 4 vCPUs (AMD EPYC).", "Our DFT code, PBEsol+U search for the lowest filling of the orbitals (11 atoms, 12 k-points, spin-polarised, light settings): 10 s on 4 vCPUs (AMD EPYC).", "Our DFT code, r²SCAN+rVV10 single point with independent-particle optics, 2 runs (11 atoms, 162 k-points, spin-polarised): 25 s (1 k-point for the optics, 39 empty bands) and 4.7 min (74 empty bands, k·p interpolation between the k-points) on 16 vCPUs (AMD EPYC).", "Together these used 2.3 vCPU-hours."]}}